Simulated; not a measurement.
{"formula": "Sc2W3O12", "space_group": "P2/c", "property": "band gap", "method": {"name": "HSE06, without phonons or spin–orbit coupling, but for the values that name the coupling", "program": "dft"}, "notes": ["HSE06's band edges were sought on its k-mesh, at points where the ground state's bands lie at or near their edges, and where its own levels pointed to a narrower gap. So a place that symmetry doesn't fix is usually taken from those bands, and is only rough.", "The change that spin–orbit coupling makes to the gap is from HSE06 made self-consistent with it.", "Coordinates of k are in the reciprocal axes of the conventional cell."], "structure": {"cell": {"a": 6.9, "b": 5.765, "c": 10.786, "beta": 107.21}, "sites": [["Sc", "4g", 0.1872, 0.1674, 0.0964], ["W", "2e", 0, 0.6846, 0.25], ["W", "4g", 0.3337, 0.3231, 0.4283], ["O", "4g", 0.142, 0.3857, 0.9294], ["O", "4g", 0.1406, 0.1298, 0.457], ["O", "4g", 0.1702, 0.1194, 0.7125], ["O", "4g", 0.1917, 0.3928, 0.2445], ["O", "4g", 0.4677, 0.405, 0.593], ["O", "4g", 0.489, 0.1331, 0.11]], "relaxed_in": "r²SCAN", "starting_structure": "a calculated one from the Materials Project"}, "values": {"band_gap_eV": 4.86, "gap_type": "indirect, but nearly direct", "valence_top_at": "near k = (0.29, 0, 0.33)", "conduction_bottom_at": "Γ", "least_direct_gap_eV": 4.87, "least_direct_gap_at": "Γ", "band_gap_with_spin_orbit_eV": 4.84, "least_direct_gap_with_spin_orbit_eV": 4.85}, "ground_state": {"method": "r²SCAN", "program": "dft", "energy_above_hull_meV_per_atom": 23, "band_gap_eV": 3.76, "band_gap_with_spin_orbit_eV": 3.73, "magnetic_order": "none"}, "notes_on_the_results": {"notes": ["The remaining notes are on the crystal's structure and ground state.", "The crystal lies 23 meV per atom above another structure of this formula, a measured one (COD 4001188) in space group Pbcn."], "on_the_method": {"known_error": "In our tests on 35 oxides of early transition metals to which it gave over 4 eV, HSE06's gap was always wider than the measured one, mostly an edge of absorption, by 1.0 eV on average."}}, "run_times": {"this_property": ["HSE06 single point with band energies, 2 runs (34 atoms, 12 k-points): 25 s (bands at 1 k-point) and 28 s (bands at 7 k-points) on 16 vCPUs (AMD EPYC).", "HSE06+SOC single point with band energies (34 atoms, 12 k-points, bands at 1 k-point): 2.0 min on 32 vCPUs (Intel Xeon).", "Together these used 77 vCPU-minutes."]}}